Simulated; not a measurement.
{"material": "amorphous Ge₃₅S₆₅", "nominal_atomic_percent": {"Ge": 35.0, "S": 65.0}, "how_its_cells_were_made": "A learned potential (a NEP) cooled 6 melts of about 100 atoms (starting temperature 1200 K) at 0.7 K/ps, under 0.3 GPa, and another, PET-MAD, annealed them. VASP, in r²SCAN+rVV10 without spin, then relaxed each glass's atoms and volume at 0 K. The melts were cooled under a load, which was chosen to bring six trial glasses near their measured densities. So fast a quench leaves more disorder than a real glass has, and the composition may really crystallise or unmix.", "cell": "Number 6 of 6. One cell's values scatter about the glass's.", "atoms_in_the_cell": {"Ge": 35, "S": 65}, "structure": {"method": "A learned potential's quench, last relaxed in r²SCAN+rVV10 by our DFT code.", "cubic_cell_side_angstrom": 13.965, "positions_angstrom": {"Ge": [[8.08, 0.53, 9.98], [13.54, 0.89, 8.88], [13.78, 4.4, 0.68], [5.11, 13.6, 8.51], [3.99, 12.39, 0.4], [3.65, 9.62, 2.28], [11.69, 10.14, 2.55], [2.79, 13.89, 6.13], [12.1, 6.74, 2.59], [13.67, 0.14, 4.53], [12.38, 3.49, 3.58], [7.24, 11.05, 9.19], [2.65, 0.84, 2.77], [9.88, 9.5, 11.12], [4.18, 6.39, 9.49], [5.92, 8.32, 7.52], [10.31, 0.7, 3.74], [2.36, 4.54, 11.99], [10.72, 6.65, 11.05], [2.57, 8.28, 6.87], [0.61, 8.85, 3.98], [5.7, 6.97, 1.51], [9.99, 11.9, 1.9], [6.73, 5.09, 4.33], [4.0, 1.74, 13.7], [12.79, 11.29, 10.07], [13.11, 3.72, 11.43], [13.68, 8.88, 8.5], [6.2, 5.89, 7.1], [6.62, 10.31, 0.8], [7.56, 2.68, 12.28], [6.83, 3.57, 1.18], [11.27, 2.01, 6.72], [12.68, 12.08, 13.46], [10.29, 3.43, 9.44]], "S": [[12.82, 5.9, 11.09], [6.25, 8.33, 13.78], [5.89, 0.99, 10.06], [10.11, 7.95, 12.74], [4.08, 3.12, 11.98], [13.28, 2.67, 13.4], [13.92, 13.21, 10.37], [11.44, 4.06, 7.64], [1.54, 5.51, 13.83], [8.82, 10.32, 0.79], [13.91, 9.58, 10.8], [11.85, 5.5, 0.74], [1.11, 3.55, 10.42], [1.2, 7.28, 5.39], [2.18, 10.43, 3.74], [4.18, 13.24, 2.48], [6.2, 1.56, 0.25], [5.06, 8.41, 9.56], [10.54, 8.18, 9.43], [7.67, 9.71, 7.43], [12.81, 10.1, 4.52], [11.58, 0.17, 7.82], [11.71, 13.1, 4.47], [0.73, 13.0, 6.13], [8.62, 2.27, 8.61], [2.62, 6.26, 7.93], [8.74, 3.62, 0.16], [11.72, 2.17, 10.64], [5.72, 10.33, 2.84], [10.93, 11.47, 11.44], [3.01, 13.84, 13.0], [8.1, 5.24, 6.1], [11.55, 5.4, 4.35], [13.22, 2.31, 5.39], [8.61, 12.75, 8.69], [10.49, 8.22, 2.66], [5.72, 4.84, 9.02], [8.67, 13.32, 3.08], [0.53, 0.13, 2.49], [6.03, 12.08, 13.56], [4.5, 8.92, 5.92], [11.21, 2.12, 2.27], [5.06, 11.54, 9.34], [12.27, 10.81, 8.02], [4.81, 5.28, 5.42], [5.95, 13.56, 6.42], [9.5, 1.98, 5.38], [5.28, 5.04, 0.51], [1.75, 10.0, 7.85], [2.95, 1.72, 4.8], [8.9, 0.74, 11.98], [12.96, 10.18, 0.75], [7.71, 10.05, 11.13], [9.27, 4.97, 10.67], [3.65, 7.41, 2.28], [7.34, 6.79, 3.0], [2.96, 10.43, 0.3], [11.02, 13.27, 0.55], [6.86, 3.09, 3.34], [3.33, 6.48, 11.51], [0.42, 3.85, 2.74], [4.39, 12.38, 5.75], [3.07, 0.52, 8.25], [2.98, 2.64, 1.48], [0.18, 7.52, 2.23]]}}, "density": {"method": "The volume that VASP's r²SCAN+rVV10 gave after the learned potential's quench.", "known_error": "It was about 4% under the measured density in 32 chalcogenide glasses and films.", "g_per_cm3": 2.82}, "thermal_conductivity": {"method": "Calculated by the harmonic theory of Allen and Feldman, in r²SCAN+rVV10 without spin, by our plane-wave PAW DFT code. That relaxed the cell's atoms again at its volume, to 0.003 eV/Å, and found its force constants by perturbation theory, at 300 eV and Γ. They were interpolated to 4×4×4 wavevectors, with the long-ranged forces of the Born charges. A mode's diffusivity sums its couplings to the others by the heat flux, and we gave that sum's delta function a Gaussian's standard deviation of 0.6 meV, which is four spacings of the lower half of the modes. The modes have Bose–Einstein statistics, and the structure is frozen at every temperature. Anharmonicity, the long free paths of sound waves, any electrons' heat and a film's interfaces are left out.", "known_error": "It usually reads low, and it failed its check on changes. For about 35 chalcogenide glasses and films at room temperature, it gave a median of about 0.75 of the measured value, and 0.6 to 1.15 for eight in ten. Most bulk selenides read about 0.7, as did Ge₂Sb₂Te₅, the best-measured film, while one laboratory's films and two Te-rich glasses mostly read high. It followed the changes among bulk Ge–Ga–Se glasses, but among like tellurides it did worse than assuming none. Other temperatures are unchecked, and many such glasses soften or crystallise below 600 K.", "at_300_k_w_per_m_k": 0.237, "along_x_y_and_z_at_300_k_w_per_m_k": [0.209, 0.272, 0.229], "by_temperature_w_per_m_k": {"100 K": 0.181, "150 K": 0.207, "200 K": 0.222, "250 K": 0.231, "300 K": 0.237, "400 K": 0.243, "500 K": 0.246, "600 K": 0.248}}, "dielectric_response": {"method": "Perturbation theory in r²SCAN+rVV10 by our DFT code, on one shifted k-point, with the ions' part from the harmonic modes at Γ. One soft mode can dominate that part in a cell.", "known_error": "These weren't checked against measurements, and defect levels in a quenched cell's gap can inflate them. In 99 chalcogenide cells the electronic constant was a median 6% above that of a method in VASP, and the static one 9%.", "electronic_dielectric_constant": 4.82, "static_dielectric_constant": 7.25, "mean_born_charges_e": {"Ge": 2.51, "S": -1.35}}, "run_times": ["r²SCAN+rVV10 relaxation, perturbation theory with a field and Allen–Feldman sums in our DFT code (100 atoms): 458 s on 16 vCPUs (AMD EPYC)."]}